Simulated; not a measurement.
{"formula": "ZrAu6Al2", "space_group": "P-3m1", "property": "orbital make-up of the electronic states", "method": {"name": "r²SCAN, with Löwdin's projections of the states", "program": "our DFT code", "known_error": "In our tests on 61 crystals, our DFT code and VASP agreed within 0.05 eV on a centre and 1 point on a share nine times in ten, but another choice of orbitals often changes a share by 10 to 60% of itself, and typically moves a centre by 0.1 eV, or by 0.3 for an early metal's d and 0.7 for a metal's p."}, "notes": ["Our DFT code projects the states on free atoms' orbitals, made orthogonal by Löwdin's method, and our own script averages over energy, so counts and shares are approximate.", "A shell's centre is the mean energy of the middle 80% of its filled states, over all its element's atoms, and its marks are the means around their 10% and 90% points. Its count includes its share of the bonds, so a formally empty shell has one too.", "Energies are from the Fermi level, and states are counted down to −12 eV, or −17 for Zr 4d and Al 3p. A shell may have gaps between its marks, so its centre is a mean and needn't be a level. Weight in a distant band can pull a mark far out, and the centre too.", "Densities of states are of both spins, and are converged to about 5%, except beside narrow peaks and in dips. Those at the Fermi level are averaged over about 0.1 eV, so beside a steep edge they take in its tail.", "The rest of the states lies in shells that aren't named, such as most elements' outer s, or in no orbital, as between the atoms. Most metals' empty p shells aren't projected on, so their neighbours' counts and shares take in part of that weight.", "These states are calculated without spin–orbit coupling, which would split Au 5d."], "structure": {"cell": {"a": 4.524, "c": 9.051}, "sites": [["Zr", "1a", 0, 0, 0], ["Au", "2c", 0, 0, 0.3224], ["Au", "2d", "1/3", "2/3", 0.1479], ["Au", "2d", "1/3", "2/3", 0.5262], ["Al", "2d", "1/3", "2/3", 0.8073]], "relaxed_in": "r²SCAN", "starting_structure": "a calculated one from the Alexandria database"}, "values": {"filled_shells": {"Zr 4d": {"electrons_per_atom": 3.2, "centre_eV": -2.68, "lower_mark_eV": -6.6, "upper_mark_eV": -0.2}, "Au 5d": {"electrons_per_atom": 9.7, "centre_eV": -4.89, "lower_mark_eV": -6.5, "upper_mark_eV": -2.9}, "Al 3p": {"electrons_per_atom": 2.5, "centre_eV": -3.94, "lower_mark_eV": -7.2, "upper_mark_eV": -0.5}}, "states_at_the_fermi_level_per_eV_per_atom": 0.42, "mean_states_per_eV_per_atom_in_ranges_from_the_fermi_level": {"−1.5 to 0 eV": 0.4, "−0.3 to 0 eV": 0.46, "0 to 0.3 eV": 0.33, "0 to 1.5 eV": 0.35}, "shares_at_the_fermi_level_percent": {"Zr 4d": 30, "Al 3p": 26, "Au 5d": 20, "the rest": 24}, "states_at_the_fermi_level_per_eV_per_atom_of_its_element": {"Zr 4d": 1.15, "Au 5d": 0.13, "Al 3p": 0.49}}, "ground_state": {"method": "r²SCAN", "program": "our DFT code", "energy_above_hull_meV_per_atom": 97, "magnetic_order": "none"}, "notes_on_the_results": {"notes": ["Within 1.5 eV of the Fermi level the density of states, per eV and atom and averaged over about 0.1 eV, is highest (0.54) at +1.45 eV. Within 1.5 eV of the Fermi level it is lowest (0.27) at +0.35 eV."]}, "run_times": {"this_property": ["Our DFT code, r²SCAN single point with density of states (9 atoms, 324 k-points, 2,312-point k-mesh for the density of states): 16 s on 16 vCPUs (AMD EPYC)."]}}